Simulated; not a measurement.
{"formula": "SrScGa4", "space_group": "P6/mmm", "property": "relaxed structure and formation energy", "method": {"name": "r²SCAN", "program": "dft", "known_error": "On alloys and other crystals with few anions or none in our tests, it missed measured formation enthalpies by 0.05 eV per atom and volumes by 1.5% on average. Its competing phases and elements may have used any of our builds. Put on one zero, their energies agreed within 0.13 meV per atom in nine of ten, but about one magnetic run in fifty ended in another state."}, "notes": ["A learned potential took the relaxation's first steps, and DFT finished it. No distortion of lower symmetry was looked for, except any that an order of spins or orbitals brings, so the crystal may be unstable against one.", "The hull is built from a list of measured and predicted phases of these elements, in the same method. Most of those were relaxed by a learned potential and then loosely by DFT, which in a few left the potential's cell as it was.", "In our tests the cohesive energies of 22 transition metals missed by 0.4 eV per atom on average, and a compound carries its elements' errors in proportion.", "The states at the Fermi level are averaged over about 0.1 eV.", "Our list of phases has no other structure of this formula, so none was compared."], "structure": {"cell": {"a": 4.192, "c": 8.619}, "sites": [["Sr", "1a", 0, 0, 0], ["Sc", "1b", 0, 0, 0.5], ["Ga", "4h", "1/3", "2/3", 0.2865]], "relaxed_in": "r²SCAN", "before_relaxation": {"source": "a calculated one from the Alexandria database", "space_group": "P6/mmm", "cell": {"a": 4.314, "c": 8.14}, "sites": [["Sr", "1a", 0, 0, 0], ["Sc", "1b", 0, 0, 0.5], ["Ga", "4h", "1/3", "2/3", 0.2902]]}}, "values": {"formation_energy_eV_per_atom": -0.586, "energy_above_hull_meV_per_atom": 27, "cohesive_energy_eV_per_atom": 3.45, "band_gap_eV": 0.0, "states_at_fermi_level_per_eV_per_atom": 0.28, "unenhanced_sommerfeld_coefficient_mJ_per_K2_per_mol_of_atoms": 0.66, "density_g_per_cm3": 5.21, "volume_Å3_per_atom": 21.86, "magnetic_order": "none", "dimensions_of_bonding": 3, "is_polar": false, "nearest_neighbours_Å": {"Ga–Ga": 2.42, "Sc–Ga": 3.04, "Sr–Ga": 3.46}, "neighbours": {"Sr": "12 Ga at 3.46 Å and 6 Sr at 4.19 Å", "Sc": "12 Ga at 3.04 Å", "Ga": "3 Ga at 2.42 Å, 3 Sc at 3.04 Å and 3 Sr at 3.46 Å"}, "lowest_mixture_of_other_formulas": [{"formula": "ScGa2", "space_group": "Imma", "share_of_atoms": 0.5, "formation_energy_eV_per_atom": -0.624, "structure_is_from": "the Materials Project"}, {"formula": "SrGa2", "space_group": "P6/mmm", "share_of_atoms": 0.5, "formation_energy_eV_per_atom": -0.602, "structure_is_from": "the Materials Project"}], "energy_above_that_mixture_meV_per_atom": 27}, "notes_on_the_results": {"notes": ["The formation energy is relative to fcc Sr (ferromagnetic in r²SCAN, unlike the real metal; the moments lower that metal by about 8 meV per Sr atom), hcp Sc (ferromagnetic in r²SCAN, unlike the real metal; the moments lower that metal by about 40 meV per Sc atom) and α-Ga.", "No lower state came from starting with parallel or opposed spins."]}, "run_times": {"relaxation_and_ground_state": ["The learned potential PET-MAD, first guess at the structure, which DFT may not use (6 atoms): 11 s on 4 vCPUs (Intel Xeon).", "r²SCAN single point, 7 runs: from 9 s (6 atoms, 400 k-points, light settings) to 27 s (12 atoms, 162 k-points, spin-polarised, light settings) on 4 vCPUs (Intel Xeon), summing to 1.7 min.", "r²SCAN single point, 2 runs (12 atoms, 200 k-points, spin-polarised, light settings): 10 to 19 s each on 16 vCPUs (Intel Xeon).", "r²SCAN relaxation (6 atoms, 405 k-points, 5 steps): 19 s on 4 vCPUs (Intel Xeon).", "r²SCAN relaxation (6 atoms, 864 k-points, 4 steps): 8 s on 16 vCPUs (Intel Xeon).", "r²SCAN single point with band energies (6 atoms, 500 k-points, bands at 158 k-points): 15 s on 4 vCPUs (Intel Xeon).", "Together these used 20 vCPU-minutes."]}}